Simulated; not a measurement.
{"property": "core-level binding energies and their shifts (XPS)", "surface": "bare β-Si₃N₄(0001)", "species": "Ta(NMe2)5 (pentakis(dimethylamido)tantalum), adsorbed whole. Its Ta is bonded to 1 N of the surface; 2 of its N are each bonded to 1 Si of the surface.", "structure_from": "r²SCAN+rVV10 in our DFT code relaxed it, after a search with a learned potential. It's the lowest structure found in which the adsorbate stays whole, but the search also met a lower product of a reaction. In that functional it lies at -4.10 eV from the clean slab and the free adsorbate.", "series": ["Core levels after adsorption of compounds of Ta on bare β-Si₃N₄(0001), changing the ligands", "Core levels after adsorption of Ta(NMe2)5 on β-Si₃N₄(0001), changing how the surface is ended"], "slab": "The slab was cut from the bulk crystal, with five atomic planes. Its lowest layers are held at the bulk's places, and their cut bonds are capped with H. Its top was annealed with the learned potential PET-MAD-S 1.6, and r²SCAN+rVV10 then chose among several forms. Here its cell has 45 Si, 65 N, 48 H, Ta and 10 C in all, on 1.50 nm², which makes 0.67 of the added species per nm². This is the cleaved face, whose threefold Si and twofold N atoms have states in the gap. The crystal's own narrow channels run straight through the slab, to its held back. The clean face is metastable, as a rearranged form of a slab of 123 atoms lies about 1.5 eV lower in r²SCAN+rVV10.", "definition": "A binding energy is the energy that takes one electron out of that atom's core shell, with the other electrons relaxed and the nuclei held, as in the main line of an X-ray photoelectron spectrum (XPS). It counts from the clean face's vacuum level, with the substrate's own lines held where they are on the clean face, as spectra are aligned in practice. A measured spectrum counts from the sample's Fermi level, and so lies several eV lower, so it's the distances between the lines here, the substrate's included, that compare with one. A shift is this line less the other, so that a positive one is a higher binding energy. Its initial-state part is the change in the depth of the shell's Kohn–Sham level without a hole, and its final-state part is the rest, which is negative where the hole is better screened. Satellites, multiplets and vibrations are left out.", "method": "Plane-wave PAW DFT in VASP 6.6.1, in r²SCAN, HSE06 and PBEsol, all on that one structure, with a cutoff of 450 eV, real-space projectors, Gaussian smearing of 0.05 eV, the Γ point, and the Coulomb kernel cut off across the vacuum. The PAW files are Si_GW, N_GW, H, Ta_pv and C. Each energy is the difference of two self-consistent total energies, with and without the hole (ΔSCF). The hole is spherical and has no spin, and the rest of the core is frozen. The runs have no spin. The electron leaves the slab. Our own classical correction turns the thin slab, with a hole in every cell, into a thick solid with one hole. It treats the hole as a charge in a layered dielectric (after Komsa and Pasquarello, Phys. Rev. Lett. 110, 095505, 2013), whose permittivity is the slab's own answer to a field in r²SCAN. With a hole the bands' fillings are held, with few or no empty bands, so VASP's warnings of too few bands and of their order are expected. The energy is minimised until a step gains under 3 meV, or for at most 16 steps (twice, if those still gain over 30), in PBEsol from the ground state's orbitals, and then in each other functional from the last one's. That aims at the state which grows out of the ground state, though where the hole pulls an empty level down, electrons can drift into it. Charges are Bader's, from critic2, and count the hole's own. They're only a rough guide to a shift, since a hole makes its atom's basin swell, and the border between two atoms of one element moves easily. So a species' gain of Bader electrons overstates what the hole draws from the slab, most of all where its atom is bonded to the surface. A bond here is a distance within about 0.4 Å of the sum of two covalent radii.", "scale": "The calculation gives only differences, so each functional is made to match one measured line of each element, which no shift depends on: Ta 4f7/2 at 21.6 eV from the Fermi level in tantalum (as given by the X-Ray Data Booklet), with HSE06 made to match r²SCAN on TaCl5 gas instead; N 1s at 405.52 eV in NH3 gas (as given by Jana and Herbert, 2023); C 1s at 290.84 eV in CH4 gas (as given by Wang and Chong, 2025); Si 2p3/2 at 107.1 eV in SiH4 gas (our estimate from the 107.3 eV that Ozaki et al., 2016 give for Si 2p, which we take for the doublet's centre). ", "known_errors": "Our lab check was on OH, water and small molecules on oxides, half of them on TiO₂. r²SCAN missed 14 measured shifts between two lines of one element in one sample by 0.30 eV on average, or 11% of their mean size (HSE06 by 0.31 eV and PBEsol by 0.29 eV), and by 1.1 at most, and had the right sign in 14 of the 14 of 0.2 eV or more. It missed 4 distances between lines of unlike elements by 0.34 eV on average, or 0.16% (HSE06 by 0.26 eV and PBEsol by 0.53 eV), and by 0.5 at most. That met our own marks. It had no case like this one, with such a species on this sort of substrate, so these values' errors may be larger. A transition metal's own line in a compound is less sure: r²SCAN missed 6 measured shifts of Ti, Cr, Fe and Co between gases by 0.45 eV on average, or 18% (HSE06 by 0.30 eV). The scale of Ta is set in a metallic crystal, and carries over to other materials less well. On such scales r²SCAN's binding energies of gases were off from measurements by -0.1 to +0.1 eV for Sn, -1.2 to -0.3 eV for Ti, -1.1 to -0.3 eV for Cr, +0.3 to +0.4 eV for Fe and +0.2 to +0.9 eV for Co (at most 0.3%), and no other element was tested. A distance between such a line and another element's has that error too, and shifts between like compounds should be surer. On the molecules by which we chose the PAW files, r²SCAN's shifts differed on average from those of all-electron PySCF, whose whole core relaxes, by 0.19 eV for Ta (6%; 3 molecules; 0.07 eV in the final-state part alone), 0.04 eV for N (1%; 8 molecules; 0.02 eV in the final-state part alone), 0.05 eV for C (1%; 10 molecules; 0.03 eV in the final-state part alone) and 0.18 eV for Si (7%; 6 molecules; 0.11 eV in the final-state part alone). In tests on a few insulators and semiconductors, a line moved by 0.03 eV on average and 0.16 at most with the holes twice as far apart, at the same coverage (21 holes, in PBEsol); by 0.03 eV on average and 0.10 at most with a thicker slab (9 holes, in PBEsol); by 0.01 eV on average and 0.08 at most with a finer k-mesh (15 holes, in PBEsol); by 0.03 eV on average and 0.13 at most with a cutoff of 600 eV and exact projectors (9 holes, in r²SCAN). Between our thin slabs of one compound, the distance of the substrate's own lines from each other varies by up to about 0.4 eV (0.7 in SrTiO₃). No shift of a surface species from a free molecule was checked against measurements, and such a one also has the error of the face's vacuum level. The lines are for this coverage, and include the field of the species in the other cells. In three PBEsol tests outside metals, a quarter of the coverage moved a line by 0.14 to 0.37 eV, or 14 to 27% of the species' change to the vacuum level. A line also depends on its structure: bonds 0.02 Å shorter moved one molecule's Hf 4f by 0.22 eV.", "substrate": {"about": "Its own lines are of a hole on one atom near the clean slab's middle, which is only 3 Å under its outermost atoms, moved by their initial-state shifts to the mean of that element's atoms there.", "binding_energy_eV": {"Si 2p3/2": {"r²SCAN": 106.81, "HSE06": 106.81, "PBEsol": 106.73}, "N 1s": {"r²SCAN": 402.64, "HSE06": 402.66, "PBEsol": 402.81}}, "standard_deviation_of_those_atoms'_levels_in_r²SCAN_eV": {"Si": 0.15, "N": 0.25}, "electronic_permittivity_in_the_slab's_middle_in_r²SCAN": 4.3, "change_of_the_vacuum_level_from_the_clean_face's_in_r²SCAN_eV": -1.86}, "lines": [{"line": "Ta 4f7/2", "atom": "Ta1", "which_is": "Ta in Ta(NMe2)5, bonded to 5 N, and to N of the surface", "atoms_like_it_with_itself": 1, "bond_lengths_ang": {"N": [2.02, 2.08, 2.09, 2.25, 2.38], "surface N": [2.19]}, "height_over_the_clean_face's_outermost_heavy_atom_ang": 2.1, "doubt": "Its energy was slow to settle, probably as electrons drifted into a level that the hole pulls down. So every functional's value may include some or all of that transfer, and a measured line may be split, or lie higher. ", "binding_energy_eV": {"r²SCAN": 31.41, "HSE06": 31.43, "PBEsol": 30.9}, "shifts": [{"from": "free Ta(NMe2)5's Ta bonded to 5 N", "eV": {"r²SCAN": 2.04, "HSE06": 2.09, "PBEsol": 2.0}, "initial-state_part_in_r²SCAN_eV": 3.2, "final-state_part_in_r²SCAN_eV": -1.16}], "in_r²SCAN": {"bader_charge_without_and_with_the_hole_e": [2.57, 2.24], "species'_gain_of_bader_electrons_with_the_hole": 0.38, "correction_for_the_hole's_images_already_included_eV": 2.27}}, {"line": "N 1s", "atom": "N2", "which_is": "N in Ta(NMe2)5, bonded to 2 C and Ta, and to Si of the surface", "atoms_like_it_with_itself": 1, "bond_lengths_ang": {"C": [1.49, 1.5], "Ta": [2.38], "surface Si": [1.85]}, "height_over_the_clean_face's_outermost_heavy_atom_ang": 1.5, "binding_energy_eV": {"r²SCAN": 404.89, "HSE06": 404.96, "PBEsol": 405.04}, "shifts": [{"from": "the substrate's own line", "eV": {"r²SCAN": 2.26, "HSE06": 2.3, "PBEsol": 2.23}, "initial-state_part_in_r²SCAN_eV": 2.31, "final-state_part_in_r²SCAN_eV": -0.05}, {"from": "free Ta(NMe2)5's N bonded to 2 C and Ta (the mean of 5 such atoms, at 402.88 eV in r²SCAN, which lie from 402.74 to 403.32)", "eV": {"r²SCAN": 2.01, "HSE06": 2.02, "PBEsol": 1.98}, "initial-state_part_in_r²SCAN_eV": 3.05, "final-state_part_in_r²SCAN_eV": -1.04}], "in_r²SCAN": {"bader_charge_without_and_with_the_hole_e": [-1.47, -1.31], "species'_gain_of_bader_electrons_with_the_hole": 0.2, "correction_for_the_hole's_images_already_included_eV": 2.2}}, {"line": "N 1s", "atom": "N3", "which_is": "N in Ta(NMe2)5, bonded to 2 C and Ta, and to Si of the surface", "atoms_like_it_with_itself": 1, "bond_lengths_ang": {"C": [1.49, 1.5], "Ta": [2.25], "surface Si": [1.87]}, "height_over_the_clean_face's_outermost_heavy_atom_ang": 1.5, "binding_energy_eV": {"r²SCAN": 405.38, "HSE06": 405.45, "PBEsol": 405.48}, "shifts": [{"from": "the substrate's own line", "eV": {"r²SCAN": 2.74, "HSE06": 2.8, "PBEsol": 2.67}, "initial-state_part_in_r²SCAN_eV": 2.7, "final-state_part_in_r²SCAN_eV": 0.04}, {"from": "free Ta(NMe2)5's N bonded to 2 C and Ta (the mean of 5 such atoms, at 402.88 eV in r²SCAN, which lie from 402.74 to 403.32)", "eV": {"HSE06": 2.51, "PBEsol": 2.43}, "initial-state_part_in_r²SCAN_eV": 3.45, "final-state_part_in_r²SCAN_eV": -0.96}], "in_r²SCAN": {"bader_charge_without_and_with_the_hole_e": [-1.45, -1.3], "species'_gain_of_bader_electrons_with_the_hole": 0.2, "correction_for_the_hole's_images_already_included_eV": 2.2}}, {"line": "C 1s", "atom": "C4", "which_is": "C in Ta(NMe2)5, bonded to 3 H and N", "atoms_like_it_with_itself": 1, "bond_lengths_ang": {"H": [1.07, 1.09, 1.09], "N": [1.5]}, "height_over_the_clean_face's_outermost_heavy_atom_ang": 1.7, "binding_energy_eV": {"r²SCAN": 290.39, "HSE06": 290.4, "PBEsol": 290.38}, "shifts": [{"from": "free Ta(NMe2)5's C bonded to 3 H and N", "eV": {"r²SCAN": -0.28, "HSE06": -0.29, "PBEsol": -0.26}, "initial-state_part_in_r²SCAN_eV": 0.89, "final-state_part_in_r²SCAN_eV": -1.17}], "in_r²SCAN": {"bader_charge_without_and_with_the_hole_e": [0.26, -0.82], "species'_gain_of_bader_electrons_with_the_hole": 0.15, "correction_for_the_hole's_images_already_included_eV": 2.2}}, {"line": "C 1s", "atom": "C5", "which_is": "C in Ta(NMe2)5, bonded to 3 H and N", "atoms_like_it_with_itself": 9, "bond_lengths_ang": {"H": [1.08, 1.1, 1.1], "N": [1.47]}, "height_over_the_clean_face's_outermost_heavy_atom_ang": 5.0, "binding_energy_eV": {"r²SCAN": 291.61, "HSE06": 291.6, "PBEsol": 291.61}, "shifts": [{"from": "free Ta(NMe2)5's C bonded to 3 H and N", "eV": {"r²SCAN": 0.94, "HSE06": 0.92, "PBEsol": 0.96}, "initial-state_part_in_r²SCAN_eV": 1.88, "final-state_part_in_r²SCAN_eV": -0.94}], "in_r²SCAN": {"bader_charge_without_and_with_the_hole_e": [0.38, -0.75], "species'_gain_of_bader_electrons_with_the_hole": 0.21, "range_of_the_like_atoms'_initial-state_shifts_from_this_one_eV": [-0.18, 0.53], "correction_for_the_hole's_images_already_included_eV": 2.53}}, {"line": "N 1s", "atom": "N6", "which_is": "N in Ta(NMe2)5, bonded to 2 C and Ta", "atoms_like_it_with_itself": 3, "bond_lengths_ang": {"C": [1.41, 1.46], "Ta": [2.08]}, "height_over_the_clean_face's_outermost_heavy_atom_ang": 2.5, "binding_energy_eV": {"r²SCAN": 404.12, "HSE06": 404.15, "PBEsol": 404.28}, "shifts": [{"from": "the substrate's own line", "eV": {"r²SCAN": 1.49, "HSE06": 1.49, "PBEsol": 1.46}, "initial-state_part_in_r²SCAN_eV": 1.64, "final-state_part_in_r²SCAN_eV": -0.15}, {"from": "free Ta(NMe2)5's N bonded to 2 C and Ta (the mean of 5 such atoms, at 402.88 eV in r²SCAN, which lie from 402.74 to 403.32)", "eV": {"r²SCAN": 1.24, "HSE06": 1.21, "PBEsol": 1.22}, "initial-state_part_in_r²SCAN_eV": 2.38, "final-state_part_in_r²SCAN_eV": -1.14}], "in_r²SCAN": {"bader_charge_without_and_with_the_hole_e": [-1.27, -1.2], "species'_gain_of_bader_electrons_with_the_hole": 0.23, "range_of_the_like_atoms'_initial-state_shifts_from_this_one_eV": [-0.05, 0.02], "correction_for_the_hole's_images_already_included_eV": 2.27}}, {"line": "Si 2p3/2", "atom": "Si7", "which_is": "surface Si bonded to 3 N, and to N of the species", "atoms_like_it_with_itself": 1, "bond_lengths_ang": {"N": [1.62, 1.75, 1.81], "species N": [1.87]}, "height_over_the_clean_face's_outermost_heavy_atom_ang": -0.2, "binding_energy_eV": {"r²SCAN": 106.82, "HSE06": 106.86, "PBEsol": 106.74}, "shifts": [{"from": "the substrate's own line", "eV": {"r²SCAN": 0.02, "HSE06": 0.05, "PBEsol": 0.01}, "initial-state_part_in_r²SCAN_eV": 0.09, "final-state_part_in_r²SCAN_eV": -0.07}], "in_r²SCAN": {"bader_charge_without_and_with_the_hole_e": [3.04, 2.91], "correction_for_the_hole's_images_already_included_eV": 2.05}}, {"line": "Si 2p3/2", "atom": "Si8", "which_is": "surface Si bonded to 3 N, and to N of the species", "atoms_like_it_with_itself": 1, "bond_lengths_ang": {"N": [1.73, 1.74, 1.76], "species N": [1.85]}, "height_over_the_clean_face's_outermost_heavy_atom_ang": -0.2, "binding_energy_eV": {"r²SCAN": 107.4, "HSE06": 107.45, "PBEsol": 107.29}, "shifts": [{"from": "the substrate's own line", "eV": {"r²SCAN": 0.59, "HSE06": 0.63, "PBEsol": 0.56}, "initial-state_part_in_r²SCAN_eV": 0.76, "final-state_part_in_r²SCAN_eV": -0.17}], "in_r²SCAN": {"bader_charge_without_and_with_the_hole_e": [3.04, 2.88], "correction_for_the_hole's_images_already_included_eV": 2.09}}, {"line": "N 1s", "atom": "N9", "which_is": "surface N bonded to 2 Si, and to Ta of the species", "atoms_like_it_with_itself": 1, "bond_lengths_ang": {"Si": [1.73, 1.81], "species Ta": [2.19]}, "height_over_the_clean_face's_outermost_heavy_atom_ang": 0.0, "binding_energy_eV": {"r²SCAN": 402.59, "HSE06": 402.65, "PBEsol": 402.77}, "shifts": [{"from": "the substrate's own line", "eV": {"r²SCAN": -0.05, "HSE06": -0.01, "PBEsol": -0.05}, "initial-state_part_in_r²SCAN_eV": 0.49, "final-state_part_in_r²SCAN_eV": -0.54}], "in_r²SCAN": {"bader_charge_without_and_with_the_hole_e": [-2.09, -1.62], "correction_for_the_hole's_images_already_included_eV": 2.11}}], "agreement_of_the_functionals": {"shifts_whose_sign_they_agree_on": 10, "shifts_whose_sign_they_disagree_on": 0, "other_shifts_within_0.1_eV_of_zero_in_one_or_more": 2, "their_mean_span": "0.06 eV, or 4% of the shifts' mean size"}, "clean_face's_top_atoms'_binding_energies_in_r²SCAN_eV": ["N bonded to 3 Si, 0.0 Å deep: 404.16", "Si bonded to 3 N, 0.5 Å deep: 107.24", "N bonded to 2 Si, 0.2 Å deep: 401.74", "Si bonded to 4 N, 1.6 Å deep: 106.64", "N bonded to 3 Si, 1.7 Å deep: 402.12", "N bonded to 3 Si, 1.7 Å deep: 402.98"], "structure": {"about": "In Å, with z along the outward normal. The atoms with lines are numbered, and the rest of the species and the slab's nearest atoms follow.", "cell_ang": [[13.158, 0.0, 0.0], [-6.579, 11.395, 0.0], [0.0, 0.0, 24.0]], "atoms": ["Ta1 0.00 0.00 0.00", "N2 -0.97 -2.10 -0.55", "N3 0.44 2.12 -0.59", "C4 -2.43 -2.37 -0.37", "C5 -0.51 1.26 2.90", "N6 1.66 -1.18 0.43", "Si7 -0.01 2.82 -2.27", "Si8 -0.27 -1.87 -2.24", "N9 0.49 -0.33 -2.11", "C 2.78 -1.21 -0.43", "C 1.92 -2.01 1.60", "H 2.90 -2.25 -0.96", "H 2.77 -0.48 -1.22", "H 3.74 -1.17 0.09", "H 1.10 -1.96 2.31", "H 2.84 -1.70 2.11", "H 2.07 -3.06 1.31", "C -0.38 -3.23 0.22", "H -2.71 -3.20 -1.03", "H -3.03 -1.52 -0.62", "H -2.59 -2.69 0.66", "H 0.67 -3.34 0.06", "H -0.89 -4.15 -0.06", "H -0.58 -3.05 1.28", "N 0.40 0.58 1.96", "C 1.70 0.65 2.63", "H -1.40 1.64 2.40", "H -0.01 2.11 3.37", "H -0.81 0.58 3.71", "H 1.94 1.69 2.89", "H 2.50 0.26 2.02", "H 1.69 0.09 3.58", "C 1.90 2.07 -0.29", "C -0.13 3.13 0.37", "H 2.05 1.63 0.69", "H 2.31 3.07 -0.26", "H 2.44 1.53 -1.06", "H -1.21 3.16 0.30", "H 0.19 2.87 1.37", "H 0.27 4.11 0.12", "C -2.81 1.32 0.03", "N -1.90 0.33 0.58", "C -2.57 -0.35 1.68", "H -2.40 1.85 -0.84", "H -3.77 0.83 -0.23", "H -3.08 2.07 0.78", "H -2.89 0.37 2.45", "H -3.48 -0.85 1.33", "H -1.92 -1.09 2.15", "N -1.63 3.00 -2.31", "N -1.17 -1.87 -3.72", "N 0.61 2.02 -3.69", "N 0.85 -3.23 -2.23", "Si 1.20 0.39 -3.62", "N 0.84 4.41 -2.12", "Si 2.54 -3.20 -2.50", "N -3.41 -0.75 -2.40", "N -1.59 -4.66 -2.35", "N 3.40 3.12 -2.36", "Si -4.14 0.65 -2.58", "N 4.96 -0.82 -2.30", "N 2.95 0.58 -3.61", "Si 2.48 4.41 -2.61", "N 3.32 -4.60 -2.29", "Si 0.00 -4.66 -2.63", "N -5.81 0.62 -2.08", "Si 4.01 -0.80 -3.70", "N 2.93 -2.16 -3.79", "N -3.58 -3.20 -3.73", "Si -2.53 3.04 -3.70", "Si 0.11 2.77 -5.20", "Si -0.24 -1.81 -5.21", "Si 3.68 2.18 -3.71"]}, "run_times": ["the ground state of a slab in VASP, in PBEsol and then r²SCAN and then HSE06, with its answer to a field (169 atoms): 1,966 s on 16 vCPUs (Intel Xeon).", "a core hole of a slab in VASP, in PBEsol and then r²SCAN and then HSE06, 9 runs (169 atoms): 779 to 1,074 s each on 16 vCPUs (AMD EPYC, Intel Xeon)."]}